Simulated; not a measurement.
{"material": "amorphous AlN", "defect": "Mo in place of Al", "method": "These results are calculated by density functional theory, in the hybrid HSE06 unless a key names another functional. The film is modelled by 6 periodic cells, with no surface, which were chosen from 12 for a low energy and a wide gap. First the learned potential PET-MAD-S 1.6 quenched them from the melt at about 100 K/ps, with springs to keep hot anions from pairing. r²SCAN then aged each by keeping whichever of over 100 local disturbances lowered it, and r²SCAN+rVV10 relaxed it to zero stress. Plain r²SCAN then relaxed its atoms once more. Each site is a random Al atom of a cell. The film only relaxes about the defect, and isn't melted or annealed with it, so an impurity that was there during growth may be bonded otherwise. Our plane-wave PAW DFT code relaxed each charge at fixed volume and spin, first in r²SCAN (500 eV) from distorted starts and from the neighbouring charges' structures, and then in HSE06 (450 eV) from the best of those, at the k-point (¼, ¼, ¼), with Γ too for the band edges. Spin–orbit coupling and zero-point motion are left out. Charged cells have Kumagai and Oba's correction, and vertical levels that of Gake et al., both in our own code, with the film's dielectric constants from perturbation theory in r²SCAN, at Γ in one to three of its cells.", "known_error": "In our tests, mostly on vacancies, H and main-group guests in oxides and nitrides, a site's thermodynamic level in HSE06 moved by 0.05 eV in VASP at the same structures (root mean square), by 0.2 in a cell four times as large, and by 0.2 with 60% more starts, which moved a mean of six sites by 0.1. Most hardly moved, and a few by 1 eV or more. Those starts moved HSE06's vertical levels by 0.4 eV, and formation energies in both HSE06 and r²SCAN by 0.2, apart from two sites in Si₃N₄. Where we compared them, HSE06's gaps of such cells lay from about 1.5 eV under measured ones (SiO₂ and AlN) to about 1 over (Nb₂O₅), so whether a level near an edge is in a real film's gap isn't settled.", "check_against_measurements": "We found no measured level of an identified defect in an amorphous nitride. In HSE06, eleven vertical levels in amorphous oxides were 0.9 eV from measured absorption, photoemission and detrapping energies (root mean square), which misses our bar of 0.6, though an absorption also has the attraction that these leave out. The error in a change was 1.2 eV, against 2.1 for predicting none. HSE06's thermodynamic levels in two silicate glasses failed against redox potentials in melts: under 80% of pairs were in order, and changes were worse than predicting none. A melt compensates each charge and these cells don't, and the errors follow the defect's charge, by about 1 eV for each unit.", "definitions": "A level is the Fermi level at which two relaxed charges are equal in energy, whatever barrier lies between them. A vertical level keeps the atoms of its first charge, and has no attraction between electron and hole. Each method's edges are its own highest filled and lowest empty levels of the same cell with nothing added. They can be tail states, and they and the film's own traps can lie on the miscoordinated atoms that a fast quench leaves. U is the level at which a charge gains an electron less that at which it loses one. It is given only at sites where every carrier is on or beside the defect, and the spin on the Mo changes in both steps with no bond between anions made or broken, so its mean needn't be the difference of the mean levels. A carrier counts as spread if under about half of it lies in a sphere of 15 atoms' volume. So small a cell can't hold a shallow, hydrogen-like state. A state with no unpaired electron is spin-restricted. Each method has its own state of each charge, which is the lowest that it found, except that one with a spread carrier has to be 0.7 eV lower to count, and one with a carrier trapped elsewhere 0.5 eV. Charges that weren't tried can be lower, as the film itself can trap further carriers. A bond is any contact within 0.45 Å of the covalent radii's sum that no third atom bridges at over 80°. Formation energies have the Fermi level at the method's own valence edge, and exchange atoms with bcc Mo and fcc Al. They leave out what the glass itself gained, where undoing the defect shows a gain. If the Mo held all the change, its formal valence would be the charge plus 3. An atom's spin or share is that in its Voronoi cell.", "charges_tried": ["+3", "+2", "+1", "0", "−1"], "site": "5 of 6", "place_angstrom": [3.65, 0.27, 0.32], "bonds_of_the_Al_that_was_there_in_r2scan": "N at 1.85, N at 1.90, N at 1.94, N at 2.03 Å", "the_host_cells_atoms_by_number_of_bonds_in_r2scan": {"Al": {"3": 2, "4": 50, "5": 2}, "N": {"3": 3, "4": 48, "5": 3}}, "structure_before_relaxing_made_from_the_r2scan_host": {"lattice_angstrom": [[10.479, -0.015, 0.032], [-0.015, 10.631, 0.062], [0.032, 0.062, 10.522]], "positions_angstrom": {"Al1": [3.15, 1.69, 5.89], "Al2": [1.75, 6.84, 5.74], "Al3": [10.29, 4.78, 3.6], "Al4": [6.52, 10.63, 10.24], "Al5": [8.08, 7.09, 2.48], "Al6": [2.25, 2.77, 8.8], "Al7": [0.48, 4.71, 6.62], "Al8": [5.97, 8.87, 3.47], "Al9": [9.98, 8.97, 7.02], "Al10": [8.47, 1.55, 9.95], "Al11": [3.83, 9.45, 5.52], "Al12": [2.97, 8.74, 2.9], "Al13": [4.85, 1.46, 7.86], "Al14": [4.55, 6.6, 1.9], "Al15": [8.0, 0.51, 7.07], "Al16": [7.97, 5.59, 5.41], "Al17": [8.32, 9.63, 1.28], "Al18": [0.63, 9.84, 2.33], "Al19": [9.01, 6.24, 8.34], "Al20": [2.17, 10.35, 8.19], "Al21": [5.87, 0.84, 5.16], "Al22": [10.29, 8.22, 10.36], "Al23": [2.81, 4.69, 3.76], "Al24": [1.4, 5.69, 9.27], "Al25": [7.61, 2.98, 6.95], "Al26": [4.69, 9.55, 8.3], "Al27": [9.5, 5.53, 0.59], "Al28": [3.67, 4.59, 6.86], "Al29": [9.61, 3.19, 1.52], "Al30": [6.46, 1.45, 2.33], "Al31": [1.29, 6.65, 1.68], "Al32": [5.45, 3.51, 4.5], "Al33": [6.77, 8.62, 6.18], "Al34": [7.8, 8.93, 8.92], "Al35": [0.27, 1.67, 6.6], "Al36": [8.44, 10.18, 4.32], "Al37": [1.11, 10.14, 5.19], "Al38": [10.3, 7.6, 4.13], "Al39": [8.29, 2.49, 4.54], "Al40": [2.15, 4.25, 1.29], "Al41": [4.29, 5.2, 9.83], "Al42": [3.2, 1.28, 3.08], "Al43": [3.3, 7.14, 7.7], "Al44": [6.4, 7.1, 0.09], "Al45": [0.46, 1.57, 3.57], "Al46": [6.67, 4.56, 1.71], "Al47": [0.76, 0.87, 0.32], "Al48": [4.6, 3.0, 1.59], "Al49": [9.87, 3.48, 9.01], "Al50": [4.78, 6.69, 4.98], "Al51": [6.12, 6.61, 7.74], "Al52": [3.08, 8.1, 10.41], "Al53": [7.17, 4.3, 9.81], "N54": [0.52, 8.19, 5.66], "N55": [8.35, 9.56, 6.15], "N56": [5.46, 4.02, 0.19], "N57": [6.38, 1.46, 6.85], "N58": [1.44, 0.96, 2.08], "N59": [7.03, 8.83, 0.12], "N60": [2.55, 4.32, 9.96], "N61": [4.51, 6.86, 0.05], "N62": [4.45, 1.88, 4.63], "N63": [1.21, 5.18, 4.79], "N64": [0.7, 3.12, 7.72], "N65": [4.61, 1.12, 1.71], "N66": [10.1, 2.3, 10.51], "N67": [3.46, 7.63, 5.92], "N68": [1.12, 8.05, 2.85], "N69": [10.17, 9.85, 0.72], "N70": [7.52, 0.82, 0.94], "N71": [9.23, 7.23, 1.07], "N72": [8.23, 4.23, 0.87], "N73": [10.2, 10.42, 3.93], "N74": [2.76, 10.07, 4.18], "N75": [8.03, 3.07, 8.78], "N76": [2.99, 3.21, 2.56], "N77": [7.16, 3.85, 5.32], "N78": [7.3, 1.01, 3.95], "N79": [6.04, 3.28, 2.76], "N80": [4.96, 0.36, 9.4], "N81": [1.91, 5.82, 7.39], "N82": [6.17, 8.52, 7.93], "N83": [3.09, 8.7, 8.66], "N84": [1.46, 1.66, 5.15], "N85": [6.47, 6.35, 1.88], "N86": [8.98, 1.88, 6.21], "N87": [9.02, 6.21, 3.88], "N88": [6.53, 6.78, 5.82], "N89": [3.71, 0.08, 6.93], "N90": [3.1, 9.31, 1.16], "N91": [3.58, 2.82, 7.44], "N92": [2.9, 5.79, 2.19], "N93": [2.22, 0.99, 9.6], "N94": [9.24, 5.37, 6.74], "N95": [5.63, 9.62, 5.1], "N96": [1.43, 7.2, 10.4], "N97": [7.24, 6.08, 9.14], "N98": [9.44, 8.08, 8.59], "N99": [7.76, 8.91, 3.01], "N100": [4.2, 4.88, 5.02], "N101": [8.02, 0.14, 8.86], "N102": [0.66, 10.47, 7.12], "N103": [4.56, 7.74, 3.34], "N104": [0.38, 4.84, 1.72], "N105": [4.53, 5.74, 8.02], "N106": [10.12, 5.24, 9.42], "N107": [9.69, 2.97, 3.39], "Mo108": [3.65, 0.27, 0.32]}}, "gap_in_hse06_ev": 3.39, "gap_in_r2scan_ev": 2.66, "levels": [{"charges": "+3/+2", "above_valence_edge_in_hse06_ev": 0.44, "below_conduction_edge_in_hse06_ev": 2.95, "above_valence_edge_in_r2scan_ev": 0.05}, {"charges": "+2/+1", "above_valence_edge_in_hse06_ev": 1.37, "below_conduction_edge_in_hse06_ev": 2.02, "above_valence_edge_in_r2scan_ev": 0.9}, {"charges": "+1/0", "above_valence_edge_in_hse06_ev": 2.35, "below_conduction_edge_in_hse06_ev": 1.04, "above_valence_edge_in_r2scan_ev": 1.62}, {"charges": "0/−1", "above_valence_edge_in_hse06_ev": 2.51, "below_conduction_edge_in_hse06_ev": 0.88, "above_valence_edge_in_r2scan_ev": 2.02}], "vertical_levels": [{"from_charge": "+3", "to_charge": "+2", "above_valence_edge_in_hse06_ev": 1.26, "below_conduction_edge_in_hse06_ev": 2.13}, {"from_charge": "+2", "to_charge": "+3", "above_valence_edge_in_hse06_ev": -0.38, "below_conduction_edge_in_hse06_ev": 3.77, "notes_on_hse06": ["Here it lies within the valence band."]}, {"from_charge": "+2", "to_charge": "+1", "above_valence_edge_in_hse06_ev": 2.2, "below_conduction_edge_in_hse06_ev": 1.19}, {"from_charge": "+1", "to_charge": "+2", "above_valence_edge_in_hse06_ev": 0.58, "below_conduction_edge_in_hse06_ev": 2.81}, {"from_charge": "0", "to_charge": "+1", "above_valence_edge_in_hse06_ev": 0.69, "below_conduction_edge_in_hse06_ev": 2.7}, {"from_charge": "0", "to_charge": "−1", "above_valence_edge_in_hse06_ev": 2.93, "below_conduction_edge_in_hse06_ev": 0.46}, {"from_charge": "−1", "to_charge": "0", "above_valence_edge_in_hse06_ev": 1.79, "below_conduction_edge_in_hse06_ev": 1.6}], "u_by_charge_in_hse06_ev": {"+2": 0.93, "+1": 0.98, "0": 0.16}, "states_in_hse06": [{"charge": "+3", "unpaired_electrons": 0, "lowest_of_the_charges_tried_at_fermi_levels": "below 0.44 eV", "formation_energy_in_r2scan_ev": 0.6, "correction_included_in_hse06_ev": 2.25, "bonds_of_the_added_Mo": "N at 1.77, N at 1.81, N at 2.06, N at 2.07, N at 2.40 Å", "other_minima": [{"uncorrected_energy_over_this_in_hse06_ev": 0.8, "unpaired_electrons": 2, "carriers": "some trapped elsewhere in the film"}], "unpaired_electrons_tried_in_either_method": [0, 2], "starts": {"HSE06": 2, "r²SCAN": 14}, "largest_force_ev_per_angstrom": 0.027, "relaxed_positions_of_atoms_that_moved_over_0.15_angstrom": {"Al12": [2.95, 8.63, 3.05], "Al30": [6.61, 1.54, 2.39], "Al38": [10.36, 7.45, 4.13], "Al42": [3.13, 1.32, 3.32], "Al47": [0.63, 0.82, 0.25], "N58": [1.59, 0.79, 1.93], "N90": [3.27, 9.27, 1.17], "Mo108": [3.46, 0.29, 0.5]}}, {"charge": "+2", "unpaired_electrons": 1, "carriers": "on or beside the defect", "lowest_of_the_charges_tried_at_fermi_levels": "above 0.44 eV and below 1.37 eV", "formation_energy_in_r2scan_ev": 0.65, "correction_included_in_hse06_ev": 1.14, "bonds_of_the_added_Mo": "N at 1.76, N at 1.96, N at 2.11, N at 2.15, N at 2.33 Å", "atoms_with_most_spin": [{"atom": "Mo108", "spin": 0.8}], "unpaired_electrons_tried_in_either_method": [1], "starts": {"HSE06": 1, "r²SCAN": 12}, "largest_force_ev_per_angstrom": 0.003, "relaxed_positions_of_atoms_that_moved_over_0.15_angstrom": {"Al12": [2.95, 8.62, 3.05], "Al42": [3.25, 1.3, 3.25], "Al47": [0.64, 0.83, 0.24], "N58": [1.6, 0.81, 1.92], "N90": [3.24, 9.21, 1.18], "Mo108": [3.39, 0.24, 0.53]}}, {"charge": "+1", "unpaired_electrons": 2, "carriers": "on or beside the defect", "lowest_of_the_charges_tried_at_fermi_levels": "above 1.37 eV and below 2.35 eV", "formation_energy_in_r2scan_ev": 1.55, "correction_included_in_hse06_ev": 0.38, "bonds_of_the_added_Mo": "N at 1.87, N at 1.99, N at 2.12, N at 2.14, N at 2.48 Å", "atoms_with_most_spin": [{"atom": "Mo108", "spin": 1.53}], "unpaired_electrons_tried_in_either_method": [0, 2], "starts": {"HSE06": 1, "r²SCAN": 11}, "largest_force_ev_per_angstrom": 0.03, "relaxed_positions_of_atoms_that_moved_over_0.15_angstrom": {"N58": [1.55, 0.84, 1.99], "Mo108": [3.44, 0.29, 0.47]}}, {"charge": "0", "unpaired_electrons": 1, "carriers": "on or beside the defect", "lowest_of_the_charges_tried_at_fermi_levels": "above 2.35 eV and below 2.51 eV", "formation_energy_in_r2scan_ev": 3.17, "bonds_of_the_added_Mo": "N at 1.86, N at 2.08, N at 2.11, N at 2.35, N at 2.52, Al at 2.87 Å", "atoms_with_most_spin": [{"atom": "Mo108", "spin": 0.89}], "other_minima": [{"uncorrected_energy_over_this_in_hse06_ev": 0.07, "unpaired_electrons": 3}], "unpaired_electrons_tried_in_either_method": [1, 3], "starts": {"HSE06": 2, "r²SCAN": 14}, "largest_force_ev_per_angstrom": 0.025, "relaxed_positions_of_atoms_that_moved_over_0.15_angstrom": {"Al4": [6.18, 10.52, 10.92], "Al8": [5.81, 9.25, 3.24], "Al12": [2.95, 8.68, 3.04], "Al30": [6.62, 1.34, 2.41], "Al37": [1.08, 9.98, 5.17], "Al42": [3.03, 1.33, 3.41], "Al48": [4.5, 2.86, 1.44], "N58": [1.55, 0.87, 2.02], "N65": [5.27, 0.04, 2.01], "N79": [5.94, 3.1, 2.65], "N80": [4.99, 0.41, 9.55], "N84": [1.6, 1.79, 5.04], "N101": [8.43, 0.12, 8.7], "Mo108": [3.49, 0.35, 0.51]}}, {"charge": "−1", "unpaired_electrons": 0, "carriers": "on or beside the defect", "lowest_of_the_charges_tried_at_fermi_levels": "above 2.51 eV", "formation_energy_in_r2scan_ev": 5.2, "correction_included_in_hse06_ev": -0.07, "bonds_of_the_added_Mo": "N at 1.87, N at 2.13, N at 2.20, N at 2.39, N at 2.47, Al at 2.71, Al at 2.84 Å", "unpaired_electrons_tried_in_either_method": [0, 2, 4], "starts": {"HSE06": 1, "r²SCAN": 16}, "largest_force_ev_per_angstrom": 0.031, "relaxed_positions_of_atoms_that_moved_over_0.15_angstrom": {"Al4": [6.06, 10.54, 10.98], "Al8": [5.82, 9.22, 3.28], "Al30": [6.6, 1.35, 2.44], "Al34": [7.76, 9.09, 8.97], "Al42": [3.3, 1.15, 3.15], "Al48": [4.51, 2.85, 1.37], "N58": [1.51, 0.87, 1.97], "N65": [5.25, 0.03, 2.14], "N79": [5.93, 3.11, 2.63], "N93": [2.09, 1.01, 9.51], "N101": [8.41, 0.13, 8.71], "Mo108": [3.38, 0.37, 0.56]}}]}